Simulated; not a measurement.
{"formula": "La3NbO4S3", "space_group": "Pna2_1", "property": "electric field gradients and quadrupole couplings", "method": {"name": "r²SCAN", "program": "dft", "known_error": "In our tests on 74 crystals, 83 quadrupole couplings of various elements lay typically 10% from the measured ones, and within 25% four times in five, though small ones can be far off."}, "notes": ["The gradients are for atoms at rest. Vzz is the tensor's principal value of largest size. A coupling is the size of eQVzz/h, for the isotope's tabulated quadrupole moment Q (Stone, IAEA, INDC(NDS)-0833, 2021). A site's number counts its element's sites in the structure's order.", "The remaining notes are on the crystal's structure and ground state.", "The gap in r²SCAN is typically 20 to 30% too narrow, by our tests."], "caution": "Some of these results are doubtful; see the notes after them.", "structure": {"cell": {"a": 6.894, "b": 14.616, "c": 7.939}, "sites": [["La", "4a", 0.2201, 0.156, 0], ["La", "4a", 0.2247, 0.9173, 0.2443], ["La", "4a", 0.2319, 0.1664, 0.486], ["Nb", "4a", 0.1724, 0.9258, 0.7578], ["O", "4a", 0.1155, 0.8652, 0.9656], ["O", "4a", 0.126, 0.8883, 0.5311], ["O", "4a", 0.129, 0.0736, 0.2543], ["O", "4a", 0.1414, 0.0565, 0.7387], ["S", "4a", 0.0005, 0.731, 0.2522], ["S", "4a", 0.0351, 0.4903, 0.4595], ["S", "4a", 0.0561, 0.2997, 0.2334]], "relaxed_in": "r²SCAN", "starting_structure": "a guess, made by putting other elements into another crystal's structure, and relaxing or resizing it with learned potentials"}, "values": {"sites": {"La1": {"Vzz_1e21_V_per_m2": 9.44, "asymmetry": 0.84, "isotope": "139La", "quadrupole_coupling_size_MHz": 47.0, "highest_NQR_line_MHz": 9.31}, "La2": {"Vzz_1e21_V_per_m2": 7.83, "asymmetry": 0.55, "isotope": "139La", "quadrupole_coupling_size_MHz": 39.0, "highest_NQR_line_MHz": 8.1}, "La3": {"Vzz_1e21_V_per_m2": 12.9, "asymmetry": 0.81, "isotope": "139La", "quadrupole_coupling_size_MHz": 64.5, "highest_NQR_line_MHz": 12.9}, "Nb": {"Vzz_1e21_V_per_m2": 13.6, "asymmetry": 0.96, "Vzz_axis": "at 63° to its shortest bond (to O)", "isotope": "93Nb", "quadrupole_coupling_size_MHz": 105, "highest_NQR_line_MHz": 16.2}, "O1": {"Vzz_1e21_V_per_m2": -2.02, "asymmetry": 0.65, "isotope": "17O", "quadrupole_coupling_size_MHz": 1.25, "highest_NQR_line_MHz": 0.351}, "O2": {"Vzz_1e21_V_per_m2": 2.24, "asymmetry": 0.61, "isotope": "17O", "quadrupole_coupling_size_MHz": 1.39, "highest_NQR_line_MHz": 0.392}, "O3": {"Vzz_1e21_V_per_m2": 2.7, "asymmetry": 0.65, "isotope": "17O", "quadrupole_coupling_size_MHz": 1.67, "highest_NQR_line_MHz": 0.469}, "O4": {"Vzz_1e21_V_per_m2": -2.44, "asymmetry": 0.92, "isotope": "17O", "quadrupole_coupling_size_MHz": 1.51, "highest_NQR_line_MHz": 0.405}, "S1": {"Vzz_1e21_V_per_m2": -1.4, "asymmetry": 0.39, "isotope": "33S", "quadrupole_coupling_size_MHz": 2.35, "highest_NQR_line_MHz": 1.2}, "S2": {"Vzz_1e21_V_per_m2": 3.68, "asymmetry": 0.51, "isotope": "33S", "quadrupole_coupling_size_MHz": 6.17, "highest_NQR_line_MHz": 3.22}, "S3": {"Vzz_1e21_V_per_m2": 3.47, "asymmetry": 0.76, "isotope": "33S", "quadrupole_coupling_size_MHz": 5.82, "highest_NQR_line_MHz": 3.18}}}, "ground_state": {"method": "r²SCAN", "program": "dft", "energy_above_hull_meV_per_atom": 0, "magnetic_order": "none"}, "notes_on_the_results": {"notes": ["By Löwdin's projections, Nb's d orbitals hold 3.17 electrons, and dxy + dx²−y² − (dxz + dyz)/2 − dz² is +0.09, with z along the axis of Vzz. These counts move charge from anions to cations, so they compare only between sites with like neighbours, and to about 0.03 electron. A positive imbalance makes Vzz more positive, but uneven p orbitals, which aren't counted, often outweigh it.", "Where the asymmetry is near 1, Vzz's sign and axis say little."]}, "run_times": {"this_property": ["r²SCAN single point with electric field gradients (44 atoms, 48 k-points): 44 s on 16 vCPUs (AMD EPYC).", "r²SCAN single point (44 atoms, 48 k-points): 63 s on 16 vCPUs (AMD EPYC).", "Together these used 29 vCPU-minutes."]}}